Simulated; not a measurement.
{"formula": "ReO2", "space_group": "Pbcn", "property": "Raman spectrum", "method": {"name": "harmonic modes at Γ, from force constants by displacements in r²SCAN", "program": "The DFT code, with our own scripts for the modes and their symmetries", "known_error": "In our tests on 11 magnets with a gap, ten of them with a U, half of 62 measured Raman lines were met within 1.2%, and nine in ten within 3.8%."}, "notes": ["Only a few kinds of bond are examined in naming a mode's motion, so it may also stretch others.", "Scattering by magnons is left out.", "The values leave out spin–orbit coupling.", "The remaining notes are on the crystal's structure and ground state.", "The magnetic orders were compared without spin–orbit coupling, which is strong on Re, and can change which is lowest.", "r²SCAN can choose the wrong magnetic order, or give one to a crystal that really has none."], "caution": "The crystal's structure or ground state is in some doubt; see the notes after the results.", "values": {"lines_allowed_by_symmetry": 18, "strongest_line_cm-1": null, "strongest_line_percent_of_area": null, "strongest_line_efficiency_1e-9_per_cm_per_sr": null, "total_efficiency_1e-9_per_cm_per_sr": null, "lines": [{"frequency_cm-1": 175, "symmetry": "B3g", "kinetic_energy_and_motion": "Re 76%, O 24%"}, {"frequency_cm-1": 201, "symmetry": "B1g", "kinetic_energy_and_motion": "Re 94%"}, {"frequency_cm-1": 210, "symmetry": "Ag", "kinetic_energy_and_motion": "Re 96%"}, {"frequency_cm-1": 213, "symmetry": "B1g", "kinetic_energy_and_motion": "Re 98%"}, {"frequency_cm-1": 255, "symmetry": "B3g", "kinetic_energy_and_motion": "Re 57%, O 43%"}, {"frequency_cm-1": 262, "symmetry": "B2g", "kinetic_energy_and_motion": "Re 95%"}, {"frequency_cm-1": 299, "symmetry": "B3g", "kinetic_energy_and_motion": "Re 65%, O 35%"}, {"frequency_cm-1": 372, "symmetry": "Ag", "kinetic_energy_and_motion": "O 100%"}, {"frequency_cm-1": 381, "symmetry": "B1g", "kinetic_energy_and_motion": "O 99%"}, {"frequency_cm-1": 445, "symmetry": "B2g", "kinetic_energy_and_motion": "O 96%"}, {"frequency_cm-1": 506, "symmetry": "B1g", "kinetic_energy_and_motion": "O 95%"}, {"frequency_cm-1": 526, "symmetry": "Ag", "kinetic_energy_and_motion": "O 97%"}, {"frequency_cm-1": 577, "symmetry": "B2g", "kinetic_energy_and_motion": "O 100%"}, {"frequency_cm-1": 589, "symmetry": "B3g", "kinetic_energy_and_motion": "O 98%"}, {"frequency_cm-1": 677, "symmetry": "B1g", "kinetic_energy_and_motion": "O 99%; stretches Re–O"}, {"frequency_cm-1": 717, "symmetry": "Ag", "kinetic_energy_and_motion": "O 100%; stretches Re–O"}, {"frequency_cm-1": 751, "symmetry": "B3g", "kinetic_energy_and_motion": "O 100%; stretches Re–O"}, {"frequency_cm-1": 815, "symmetry": "B2g", "kinetic_energy_and_motion": "O 100%; stretches Re–O"}], "optical_modes_by_where_symmetry_allows_them": {"Raman": "4Ag + 5B1g + 4B2g + 5B3g", "infrared": "4B1u + 3B2u + 4B3u", "neither Raman nor infrared": "4Au"}}, "structure": {"cell": {"a": 4.831, "b": 5.659, "c": 4.564}, "sites": [["Re", "4c", 0, 0.1069, 0.25], ["O", "8d", 0.2584, 0.1396, 0.5907]], "relaxed_in": "r²SCAN", "starting_structure": "a measured one from the Crystallography Open Database"}, "ground_state": {"method": "r²SCAN", "program": "dft", "energy_above_hull_meV_per_atom": 0, "magnetic_order": "antiferromagnetic"}, "notes_on_the_results": {"notes": ["The lines' areas aren't calculated. The DFT code gives a magnet's only in a GGA, and in PBEsol without a U this one has no gap, or almost none.", "A separate calculation of its harmonic spectrum, by frozen waves, found no imaginary mode at its own wavevectors.", "The remaining notes are on the crystal's structure and ground state.", "Without a U, the gap in r²SCAN of a compound with moments on an open d shell can be several times too narrow."]}, "run_times": {"this_property": ["r²SCAN finite-difference Γ-point phonons with their ground state (12 atoms, 300 k-points, spin-polarised): 6.1 min on 16 vCPUs (Intel Xeon).", "PBEsol single point (12 atoms, 72 k-points, spin-polarised): 11 s on 4 vCPUs (Intel Xeon).", "Together these used 98 vCPU-minutes."]}}